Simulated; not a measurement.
{"formula": "Fe2CoP", "space_group": "I-4", "property": "orbital make-up of the electronic states", "method": {"name": "r²SCAN, with Löwdin's projections of the states", "program": "our DFT code", "known_error": "In our tests on 61 crystals, our DFT code and VASP agreed within 0.05 eV on a centre and 1 point on a share nine times in ten, but another choice of orbitals often changes a share by 10 to 60% of itself, and typically moves a centre by 0.1 eV, or by 0.3 for an early metal's d and 0.7 for a metal's p."}, "notes": ["Our DFT code projects the states on free atoms' orbitals, made orthogonal by Löwdin's method, and our own script averages over energy, so counts and shares are approximate.", "A shell's centre is the mean energy of the middle 80% of its filled states, over all its element's atoms, and its marks are the means around their 10% and 90% points. Its count includes its share of the bonds, so a formally empty shell has one too.", "Energies are from the Fermi level, and states are counted down to −12 eV, or −17 for P 3p. A shell may have gaps between its marks, so its centre is a mean and needn't be a level. Weight in a distant band can pull a mark far out, and the centre too.", "Densities of states are of both spins, and are converged to about 5%, except beside narrow peaks and in dips. Those at the Fermi level are averaged over about 0.1 eV, so beside a steep edge they take in its tail.", "The rest of the states lies in shells that aren't named, such as most elements' outer s, or in no orbital, as between the atoms. Most metals' empty p shells aren't projected on, so their neighbours' counts and shares take in part of that weight.", "The remaining notes are on the crystal's structure and ground state.", "r²SCAN puts the magnetic metals Cr, Fe and Co too low in energy beside many of their compounds, so one that has been made can seem unstable, most of all where that element is among its competing phases.", "r²SCAN can give a metal moments that are too large, or that the real one lacks, and can choose the wrong order."], "structure": {"cell": {"a": 8.991, "c": 4.425}, "sites": [["Fe", "8g", 0.0409, 0.1342, 0.2386], ["Fe", "8g", 0.0761, 0.6111, 0.0278], ["Co", "8g", 0.1636, 0.7211, 0.4953], ["P", "8g", 0.0551, 0.2114, 0.738]], "relaxed_in": "r²SCAN", "starting_structure": "a calculated one from the Alexandria database"}, "values": {"filled_shells": {"Fe 3d": {"electrons_per_atom": 6.8, "centre_eV": -2.95, "lower_mark_eV": -5.3, "upper_mark_eV": -0.9}, "Co 3d": {"electrons_per_atom": 7.9, "centre_eV": -2.58, "lower_mark_eV": -4.9, "upper_mark_eV": -0.9}, "P 3p": {"electrons_per_atom": 3.9, "centre_eV": -6.01, "lower_mark_eV": -7.9, "upper_mark_eV": -2.4}}, "states_at_the_fermi_level_per_eV_per_atom": 0.62, "mean_states_per_eV_per_atom_in_ranges_from_the_fermi_level": {"−1.5 to 0 eV": 0.74, "−0.3 to 0 eV": 0.55, "0 to 0.3 eV": 0.84, "0 to 1.5 eV": 0.83}, "shares_at_the_fermi_level_percent": {"Fe 3d": 54, "Co 3d": 33, "P 3p": 7, "the rest": 6}, "states_at_the_fermi_level_per_eV_per_atom_of_its_element": {"Fe 3d": 0.67, "Co 3d": 0.82, "P 3p": 0.18}}, "ground_state": {"method": "r²SCAN", "program": "our DFT code", "energy_above_hull_meV_per_atom": 70, "magnetic_order": "ferromagnetic"}, "notes_on_the_results": {"notes": ["Within 1.5 eV of the Fermi level the density of states, per eV and atom and averaged over about 0.1 eV, is highest (1.09) at +1.10 eV. Within 1.5 eV of the Fermi level it is lowest (0.45) at −0.10 eV."]}, "run_times": {"this_property": ["Our DFT code, r²SCAN single point with density of states (16 atoms, 9×9×9 k-mesh, 17×17×17 k-mesh for the density of states, spin-polarised): 11 min on 16 vCPUs (Intel Xeon)."]}}